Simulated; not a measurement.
{"formula": "FePt9Zn2", "space_group": "P4/mmm", "property": "relaxed structure and formation energy", "method": {"name": "r²SCAN", "program": "our DFT code", "known_error": "On magnetic metals in our tests, it missed measured formation enthalpies by 0.08 eV per atom and volumes by 2% on average. Its competing phases and elements may have used any of our builds. Put on one zero, their energies agreed within 0.13 meV per atom in nine of ten, but about one magnetic run in fifty ended in another state."}, "notes": ["A learned potential took the relaxation's first steps, and DFT finished it. No distortion of lower symmetry was looked for, except any that an order of spins or orbitals brings, so the crystal may be unstable against one.", "The values with spin–orbit coupling rest on a further run, with no atom moved and the spins started along c. All the others leave it out. In our tests on six compounds, our DFT code and VASP differed by 0.01 eV per atom on average in the coupling's effect on the formation energy.", "The hull is built from a list of measured and predicted phases of these elements, in the same method. Most of those were relaxed by a learned potential and then loosely by DFT, which in a few left the potential's cell as it was.", "In our tests the cohesive energies of 22 transition metals missed by 0.4 eV per atom on average, and a compound carries its elements' errors in proportion.", "The states at the Fermi level are averaged over about 0.1 eV.", "A label such as Pt1 counts that element's sites, in the structure's order.", "The formation energy is relative to ferromagnetic bcc Fe, fcc Pt and hcp Zn.", "Our list of phases has no other structure of this formula, so none was compared.", "r²SCAN puts the magnetic metals Cr, Fe and Co too low in energy beside many of their compounds, so one that has been made can seem unstable, most of all where that element is among its competing phases. In our tests, the formation energies of CoSb, Co₂P, Zr₂Co, HfCo₂, FeGe, FeSi and Cr₃Si lay about 0.1 to 0.2 eV per atom above measured ones, but those of Pt's alloys with Cr or Fe (CrPt₃, FePt, FePt₃ and Fe₃Pt) lay about as far below.", "r²SCAN can give a metal moments that are too large, or that the real one lacks, and can choose the wrong order."], "caution": "Some of these results are doubtful; see the notes after them.", "values": {"formation_energy_eV_per_atom": -0.351, "energy_above_hull_meV_per_atom": 0, "cohesive_energy_eV_per_atom": 5.25, "band_gap_eV": 0.0, "states_at_fermi_level_per_eV_per_atom": 0.78, "unenhanced_sommerfeld_coefficient_mJ_per_K2_per_mol_of_atoms": 1.85, "density_g_per_cm3": 18.26, "volume_Å3_per_atom": 14.72, "magnetic_order": "antiferromagnetic", "kind_of_order_is_decided_in_this_method": false, "net_moment_μB_per_formula_unit": 0.0, "formation_energy_with_spin_orbit_eV_per_atom": -0.327, "band_gap_with_spin_orbit_eV": 0.0, "states_at_fermi_level_with_spin_orbit_per_eV_per_atom": 0.79, "dimensions_of_bonding": 3, "is_polar": false, "nearest_neighbours_Å": {"Fe–Pt": 2.73, "Pt–Pt": 2.73, "Pt–Zn": 2.74}, "neighbours": {"Fe": "12 Pt (8 at 2.73 and 4 at 2.75 Å) [cuboctahedron]", "Pt1": "8 Pt at 2.73 Å and 4 Fe at 2.75 Å [cuboctahedron]", "Pt2": "4 Zn at 2.74 Å and 8 Pt (4 at 2.75 and 4 at 2.76 Å) [cuboctahedron]", "Pt3": "4 Zn at 2.75 Å and 8 Pt at 2.76 Å [cuboctahedron]", "Pt4": "2 Fe at 2.73 Å, 8 Pt (2 at 2.73, 4 at 2.75 and 2 at 2.76 Å) and 2 Zn at 2.78 Å [cuboctahedron]", "Zn": "12 Pt (4 at 2.74, 4 at 2.75 and 4 at 2.78 Å) [cuboctahedron]"}, "shortest_distances_of_other_pairs_Å": {"Zn–Zn": 3.86, "Fe–Zn": 3.89, "Fe–Fe": 3.9}, "lowest_mixture_of_other_formulas": [{"formula": "FePt6Zn", "space_group": "P4/mmm", "share_of_atoms": 0.667, "formation_energy_eV_per_atom": -0.344, "structure_is_from": "OQMD"}, {"formula": "Pt3Zn", "space_group": "Pm-3m", "share_of_atoms": 0.333, "formation_energy_eV_per_atom": -0.364, "structure_is_from": "the Materials Project"}], "energy_above_that_mixture_meV_per_atom": 0}, "structure": {"cell": {"a": 3.895, "c": 11.642}, "sites": [["Fe", "1a", 0, 0, 0], ["Pt", "1c", 0.5, 0.5, 0], ["Pt", "2e", 0, 0.5, 0.5], ["Pt", "2h", 0.5, 0.5, 0.3325], ["Pt", "4i", 0, 0.5, 0.1642], ["Zn", "2g", 0, 0, 0.3343]], "relaxed_in": "r²SCAN", "before_relaxation": {"source": "a calculated one from the Alexandria database", "space_group": "P4/mmm", "cell": {"a": 3.929, "c": 11.742}, "sites": [["Fe", "1a", 0, 0, 0], ["Pt", "1c", 0.5, 0.5, 0], ["Pt", "2e", 0, 0.5, 0.5], ["Pt", "2h", 0.5, 0.5, 0.3322], ["Pt", "4i", 0, 0.5, 0.1637], ["Zn", "2g", 0, 0, 0.3338]]}}, "notes_on_the_results": {"notes": ["The magnetic order is undecided, since the lowest states are too close to rank with confidence."]}, "run_times": {"relaxation_and_ground_state": ["The learned potential PET-OMat, first guess at the structure, which DFT may not use (12 atoms): 12 s on 4 vCPUs (AMD EPYC).", "Our DFT code, r²SCAN single point, 3 runs (12 atoms): from 16 s (256 k-points, light settings) to 28 s (256 k-points, spin-polarised, light settings) on 4 vCPUs (AMD EPYC), summing to 61 s.", "Our DFT code, r²SCAN single point, 9 runs (spin-polarised): from 14 s (12 atoms, 486 k-points) to 73 s (48 atoms, 64 k-points, light settings) on 16 vCPUs (AMD EPYC), summing to 4.1 min.", "Our DFT code, r²SCAN relaxation (12 atoms, 200 k-points, spin-polarised, 4 steps): 15 s on 16 vCPUs (AMD EPYC).", "Our DFT code, r²SCAN single point with band energies (24 atoms, 324 k-points, bands at 77 k-points, spin-polarised): 67 s on 16 vCPUs (AMD EPYC).", "Our DFT code, r²SCAN single point with density of states (24 atoms, 98 k-points, 784-point k-mesh for the density of states, spin-polarised): 46 s on 16 vCPUs (AMD EPYC).", "Our DFT code, r²SCAN+SOC single point with density of states (24 atoms, 98 k-points, 784-point k-mesh for the density of states): 3.0 min on 16 vCPUs (AMD EPYC).", "Together these used 2.6 vCPU-hours."]}}